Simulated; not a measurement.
{"property": "formation energy and charge levels of a defect in a 2D semiconductor or insulator", "host": "monolayer MoS₂ (2H)", "formula": "MoS2", "defect": "an interstitial of Si inside the layer", "symbol": "Si_i", "series": ["Interstitials in monolayer MoS₂, with what is put in changing", "Monolayers with Si as an interstitial, with the host changing"], "method": "Plane-wave PAW DFT in our DFT code, on a free-standing monolayer that repeats only in its plane, with no symmetry and no vibrations. r²SCAN+rVV10 made 117 rough relaxations in a cell of 48 sites at one k-point, from different sites, remade bonds, random moves and net spins, and from the lowest neutral shapes among 120 relaxations in the learned potential PET-MAD and in another. r²SCAN+rVV10 relaxed the lowest few at each charge in the main cell of 108 sites at Γ, and HSE06, which has no dispersion here, relaxed the lowest few of those, and each charge's shape at the next. r²SCAN+rVV10 also tried HSE06's lowest. rev-vdW-DF2 relaxed only r²SCAN+rVV10's lowest, or failing that HSE06's. Each of these three functionals has its own lattice, which is held. Forces were brought under 0.025 eV/Å. The charges from −2 to +2 were tried. The screened hybrid is a single point on HSE06's structure. It is r²SCAN with a share of exact exchange that follows the sheet's calculated screening, from 6% at short range to 100% at long range. Spin–orbit coupling is only in the values that name it, which are single points with any moment along the normal. Each listed charge's lowest state in the main cell was tested by our DFT code's search for lower electronic states. A charged cell is corrected to a lone defect by our own form of the dielectric-slab correction (after Komsa and others, Phys. Rev. X 4, 031044), with r²SCAN+rVV10's static polarisabilities and the far atoms' potentials.", "lab_check_and_known_error": "This kind missed its lab check for levels, sites and ionisation energies, and passed it for the type of doping. The levels were measured by tunnelling in Mo and W dichalcogenides on substrates, while these sheets are free, and are themselves uncertain by 0.1 to 0.35 eV. With spin–orbit shifts added, HSE06's one-electron levels missed 21 measured depths by 0.30 eV on average (14% of the gap, against a mark of 10%), mostly by being shallower, and ordered 87% of clearly different pairs rightly. Its charge transition levels missed 12 by 0.29 eV (15%), the screened hybrid's by 0.27 (14%), and both ordered only 55% rightly. HSE06 had the measured type of doping in 24 of 26 cases, and the site, shape or spin in 10 of 14, some of them measured on thicker crystals, and two hosts' ionisation energies missed by 3% on average. Before doubtful measurements were set aside those were 25 of 29, 10 of 15 and, for three hosts, 6%. No formation energy was checked against a measurement. In r²SCAN+rVV10, and mostly in Mo and W dichalcogenides, a cell about twice as large moved formation energies and levels by 0.02 eV on average (under 1% of the mean energy or gap), though a shallow carrier's can move by 0.2. In that functional VASP repeated 49 formation energies to 0.02 eV on average (0.7% of their mean size), and 99 levels to under 0.01 eV (0.3% of the gap). In 59 cases from across this kind, a search with three times the starts found an HSE06 state that was over 0.1 eV lower (4% of a typical gap) at 10 of 195 charges, by up to 0.85 eV, though at none in a Mo or W dichalcogenide.", "definitions": "A defect counts as named while its guests stay near their sites and no other atom leaves its own by most of a bond. Other defects of the same atoms, such as swaps, weren't searched in full. Charge transition levels are thermodynamic, between the lowest shapes and spins found at each charge, and include the weakly screened energy of charging a sheet in vacuum. Of the band gaps, only the screened hybrid's and G₀W₀'s have that energy too, so a level just beyond another method's edge (a negative depth) can be inside a free sheet's gap. The screened hybrid's depths can be a few tenths of an eV too large, as its gap is mostly wider than G₀W₀'s and lacks spin–orbit coupling. A substrate or a dielectric would narrow the gap, and make donors and acceptors shallower. A carrier spreads over the cell if its mean weight on the outer half of the atoms is over 60% of that on all. A charge that is only such a carrier isn't counted, and a method that doesn't hold a charge has no value for its levels. A defect that is positive at mid-gap acts as a donor, and one that is negative as an acceptor, while a neutral one may still be a deep trap. There two charges are given where a level lies within 0.1 eV, and a neutral defect's spread carrier counts as given up. The screening length is 2π times the in-plane polarisability. One-electron levels are Kohn–Sham eigenvalues above that method's valence band, aligned by the far atoms with no charge correction. They're among the ten bands on either side of the last filled one, less those that spread over the cell. Without spin or spin–orbit coupling each holds two electrons. HSE06's solid reservoirs have r²SCAN+rVV10's cells, which are scaled to its own minimum unless they hold layers, chains or molecules. In a limit that is rich in one of the host's elements, the monolayer sets the other's, and no further compound is considered. A method in which the monolayer is unstable against its elements has no such limits. Heights count from the bent sheet, and nearest atoms are in Å from the defect's middle, with z along the normal. Moments are Hirshfeld's. A small v is a vacancy.", "notes": ["In HSE06 and r²SCAN+rVV10 neutral Si_i is metastable, since the same atoms are lower as another defect, which is described at the end. No barrier between them was calculated, and no other neutral value is of that form.", "Si_i(+1) has another spin within 0.05 eV in HSE06, so its spin is undecided.", "In HSE06 the level to the charge +2 lies well inside the valence band, and isn't listed.", "In HSE06 the level to the charge -2 lies well inside the conduction band, and isn't listed."], "host_values": {"lattice_constants_Å": {"HSE06": [3.15], "r²SCAN+rVV10": [3.172], "rev-vdW-DF2": [3.17]}, "bonds_in_HSE06_Å": {"Mo–S": [2.39]}, "band_gap_eV": {"HSE06": 2.22, "screened hybrid": 2.75, "r²SCAN+rVV10": 1.77, "rev-vdW-DF2": 1.73, "r²SCAN+rVV10 with spin–orbit coupling": 1.73, "G₀W₀ from r²SCAN, on HSE06's structure": 2.49}, "valence_band_from_the_vacuum_eV": {"HSE06": -6.38, "screened hybrid": -6.66, "r²SCAN+rVV10": -6.16, "rev-vdW-DF2": -6.16, "r²SCAN+rVV10 with spin–orbit coupling": -6.12}, "static_screening_length_in_r²SCAN+rVV10_Å": 42.2, "formation_energy_eV_per_formula_unit": {"HSE06": -2.92, "r²SCAN+rVV10": -2.78, "rev-vdW-DF2": -2.68}}, "formation_energy_when_neutral_eV": {"caution": "Some of these results are doubtful; see the notes after them.", "from diamond-structure Si": {"HSE06": 4.21, "r²SCAN+rVV10": 4.18, "rev-vdW-DF2": 4.38}, "notes_on_the_results": {"caution": ["At the charge 0 the same atoms were 1.6 eV lower as another defect, in HSE06, which isn't counted."]}}, "energy_released_as_the_free_neutral_atom_joins_the_sheet_eV": {"HSE06": 0.37, "r²SCAN+rVV10": 0.63, "rev-vdW-DF2": 0.25}, "charge_with_the_Fermi_level_at_mid_gap": {"HSE06": "0", "screened hybrid": "0", "r²SCAN+rVV10": "0", "rev-vdW-DF2": "0"}, "charges_stable_within_the_gap": {"HSE06": [1, 0], "screened hybrid": [1, 0, -1]}, "charge_transition_levels": [{"transition": "(+1/0)", "caution": "Some of these results are doubtful; see the notes after them.", "from_the_vacuum_eV": {"HSE06": -6.07, "screened hybrid": -6.03, "r²SCAN+rVV10": -6.01, "rev-vdW-DF2": -6.07, "r²SCAN+rVV10 with spin–orbit coupling": -6.01}, "above_the_valence_band_eV": {"HSE06": 0.31, "screened hybrid": 0.63, "r²SCAN+rVV10": 0.15, "rev-vdW-DF2": 0.09, "r²SCAN+rVV10 with spin–orbit coupling": 0.12}, "below_the_conduction_band_eV": {"HSE06": 1.91, "screened hybrid": 2.13, "r²SCAN+rVV10": 1.62, "rev-vdW-DF2": 1.64, "r²SCAN+rVV10 with spin–orbit coupling": 1.61}, "notes_on_the_results": {"caution": ["At the charge +1 the same atoms were 0.2 eV lower as another defect, in r²SCAN+rVV10's rough search, which isn't counted. At the charge 0 the same atoms were 1.6 eV lower as another defect, in HSE06, which isn't counted."]}}, {"transition": "(0/-1)", "caution": "Some of these results are doubtful; see the notes after them.", "from_the_vacuum_eV": {"HSE06": -4.15, "screened hybrid": -4.17, "r²SCAN+rVV10": -4.24, "rev-vdW-DF2": -4.46, "r²SCAN+rVV10 with spin–orbit coupling": -4.24}, "above_the_valence_band_eV": {"HSE06": 2.23, "screened hybrid": 2.49, "r²SCAN+rVV10": 1.92, "rev-vdW-DF2": 1.7, "r²SCAN+rVV10 with spin–orbit coupling": 1.88}, "below_the_conduction_band_eV": {"HSE06": -0.01, "screened hybrid": 0.27, "r²SCAN+rVV10": -0.15, "rev-vdW-DF2": 0.03, "r²SCAN+rVV10 with spin–orbit coupling": -0.15}, "notes_on_the_results": {"caution": ["At the charge 0 the same atoms were 1.6 eV lower as another defect, in HSE06, which isn't counted. At the charge -1 the same atoms were 0.4 eV lower as another defect, in r²SCAN+rVV10's rough search, which isn't counted."]}}], "agreement_of_the_methods": "HSE06, r²SCAN+rVV10 and rev-vdW-DF2 agree on the sign of the formation energy from the elements, and span 0.20 eV, or 5% of the largest. HSE06, screened hybrid, r²SCAN+rVV10 and rev-vdW-DF2 agree on its charge at mid-gap. From the vacuum, the 4 functionals' (+1/0) levels span 0.06 eV, or 3% of HSE06's gap. From the vacuum, the 4 functionals' (0/-1) levels span 0.31 eV, or 14% of HSE06's gap.", "states": [{"charge": 1, "method": "HSE06", "net_spin_μB": 3, "structure": "One Mo lies 1.29 Å along the normal from a site of Mo, with 3 S at 2.25 Å, 1 Si at 2.36 Å and 6 Mo at 3.44 Å. From it, that site's other neighbours are 3 S at 3.63 Å. One Si lies 1.07 Å along the normal from a site of Mo, with 3 S at 2.13 Å and 1 Mo at 2.36 Å.", "largest_moments_μB": ["Mo 1.47", "Mo 0.18", "Mo 0.18", "Mo 0.18", "Mo 0.18", "Mo 0.18", "Mo 0.18"], "Bader_charges_e": ["Mo +0.88", "Si +2.04"], "one_electron_levels_in_the_gap_eV": {"HSE06": ["0.10 (×2): up, filled, 73% on Mo, 27% on S", "0.16: up, filled, 64% on Mo, 33% on S", "0.86: down, empty, 64% on Mo, 32% on S, 5% on Si", "2.02 (×2): down, empty, 68% on Mo, 29% on S"], "r²SCAN+rVV10 with spin–orbit coupling": ["0.14 (×2): filled", "0.17: filled", "0.50: empty", "1.42: empty", "1.45: empty"]}, "charge_correction_eV": 0.78, "nearest_atoms": ["Mo 0.00 0.00 -1.34", "Si 0.00 0.00 1.01", "S 0.00 2.02 1.68", "S 1.75 -1.01 1.68", "S -1.75 -1.01 1.68", "S 0.00 2.20 -1.81", "S 1.91 -1.10 -1.81", "S -1.91 -1.10 -1.81", "Mo -1.60 2.78 -0.08", "Mo 1.61 -2.77 -0.08", "Mo 3.20 0.00 -0.08", "Mo 1.60 2.78 -0.08", "Mo -3.20 0.00 -0.08", "Mo -1.61 -2.77 -0.08", "S -3.15 1.82 1.47", "S 0.00 -3.63 1.47", "S 3.15 1.82 1.47", "S 3.19 1.84 -1.60", "S -3.19 1.84 -1.60", "S 0.00 -3.69 -1.60"], "next_states_found": [{"higher_by_eV": {"HSE06": 0.01}, "net_spin_μB": 1, "structure": "One Si lies 1.39 Å from the sheet's middle plane, in line with a site of Mo along the normal, with 3 S at 2.10 (×2) and 2.12 Å and 1 Mo at 2.33 Å. Of the host's atoms, these have drawn apart: Mo–S from 2.39 to 3.40 Å, Mo–S from 2.39 to 3.51 Å and Mo–S from 2.39 to 3.52 Å."}, {"higher_by_eV": {"HSE06": 0.07}, "net_spin_μB": 1, "structure": "One Mo lies 1.26 Å along the normal and 0.09 Å sideways from a site of Mo, with 3 S at 2.23 and 2.25 (×2) Å, 1 Si at 2.35 Å and 6 Mo at 3.36 (×2), 3.42 (×2) and 3.54 (×2) Å. From it, that site's other neighbours are 3 S at 3.58 (×2) and 3.67 Å. One Si lies 1.09 Å along the normal from a site of Mo, with 3 S at 2.12 Å and 1 Mo at 2.35 Å."}]}, {"charge": 0, "method": "HSE06", "net_spin_μB": 2, "structure": "One Mo lies 1.18 Å along the normal from a site of Mo, with 3 S at 2.26 Å, 1 Si at 2.32 Å and 6 Mo at 3.41 Å. From it, that site's other neighbours are 3 S at 3.56 Å. One Si lies 1.14 Å along the normal from a site of Mo, with 3 S at 2.12 Å and 1 Mo at 2.32 Å.", "largest_moments_μB": ["Mo 1.40", "Mo 0.05", "Mo 0.05", "Mo 0.05", "Mo 0.05", "Mo 0.05", "Mo 0.05"], "Bader_charges_e": ["Mo +0.77", "Si +2.17"], "one_electron_levels_in_the_gap_eV": {"HSE06": ["0.32 (×2): up, filled, 71% on Mo, 28% on S", "0.40: up, filled, 63% on Mo, 34% on S", "0.47: down, filled, 63% on Mo, 34% on S", "2.16 (×2): down, empty, 66% on Mo, 32% on S"], "r²SCAN+rVV10 with spin–orbit coupling": ["0.38 (×3): filled", "0.44: filled", "1.58: empty", "1.61: empty"]}, "nearest_atoms": ["Mo 0.00 0.00 -1.23", "Si 0.00 0.00 1.10", "S 0.00 2.03 1.70", "S 1.76 -1.02 1.70", "S -1.76 -1.02 1.70", "S 0.00 2.18 -1.82", "S 1.89 -1.09 -1.82", "S -1.89 -1.09 -1.82", "Mo -1.60 2.77 -0.06", "Mo 1.60 -2.77 -0.06", "Mo 3.20 0.00 -0.06", "Mo 1.60 2.77 -0.06", "Mo -3.20 0.00 -0.06", "Mo -1.60 -2.77 -0.06", "S 3.15 1.82 1.48", "S -3.15 1.82 1.48", "S 0.00 -3.64 1.49", "S -3.19 1.84 -1.57", "S 3.19 1.84 -1.57", "S 0.00 -3.68 -1.57"]}, {"charge": -1, "method": "HSE06", "net_spin_μB": 1, "structure": "One Mo lies 1.18 Å along the normal and 0.07 Å sideways from a site of Mo, with 3 S at 2.25 Å, 1 Si at 2.29 Å and 6 Mo at 3.36 (×2), 3.42 (×2) and 3.46 (×2) Å. From it, that site's other neighbours are 3 S at 3.56 and 3.58 (×2) Å. One Si lies 1.11 Å along the normal and 0.07 Å sideways from a site of Mo, with 3 S at 2.13 Å and 1 Mo at 2.29 Å.", "largest_moments_μB": ["Mo 0.82", "Mo 0.10", "Mo 0.10", "Mo -0.05"], "Bader_charges_e": ["Mo +0.68", "Si +2.10"], "one_electron_levels_in_the_gap_eV": {"HSE06": ["0.00: up, filled, 65% on Mo, 32% on S", "0.60: up, filled, 65% on Mo, 32% on S", "0.79: up, filled, 70% on Mo, 28% on S", "1.08: up, filled, 70% on Mo, 27% on S", "0.08: down, filled, 69% on Mo, 29% on S", "0.65: down, filled, 62% on Mo, 33% on S", "1.50: down, filled, 68% on Mo, 29% on S"], "r²SCAN+rVV10 with spin–orbit coupling": ["0.00: filled", "0.04: filled", "0.08: filled", "0.58: filled", "0.62: filled", "0.80: filled", "1.06: filled", "1.42: filled"]}, "charge_correction_eV": 0.76, "nearest_atoms": ["Mo 0.02 0.01 -1.22", "Si 0.02 0.01 1.07", "S -0.05 2.03 1.74", "S 1.74 -1.06 1.74", "S -1.76 -1.01 1.69", "S -0.06 2.18 -1.83", "S 1.86 -1.14 -1.83", "S -1.87 -1.08 -1.80", "Mo -3.23 -0.02 -0.05", "Mo -1.63 -2.79 -0.05", "Mo -1.64 2.76 -0.05", "Mo 1.57 -2.80 -0.05", "Mo 3.17 -0.09 -0.06", "Mo 1.51 2.79 -0.06", "S 3.08 1.78 1.47", "S 3.11 1.80 -1.55", "S -0.04 -3.66 1.49", "S -3.19 1.80 1.49"]}], "lowest_neutral_shapes_of_the_search": [{"method": "r²SCAN+rVV10, roughly, in the small cell", "above_the_lowest_eV": 0.0, "net_spin_μB": 2, "structure": "One Mo lies 1.19 Å along the normal from a site of Mo, with 3 S at 2.26 Å, 1 Si at 2.33 Å and 6 Mo at 3.42 Å. From it, that site's other neighbours are 3 S at 3.58 Å. One Si lies 1.14 Å along the normal from a site of Mo, with 3 S at 2.12 Å and 1 Mo at 2.33 Å."}, {"method": "r²SCAN+rVV10, roughly, in the small cell", "above_the_lowest_eV": 0.55, "net_spin_μB": 0, "structure": "One Mo lies 1.24 Å along the normal and 0.48 Å sideways from a site of Mo, with 4 S at 2.25 (×2), 2.27 and 3.11 Å, 1 Si at 2.35 Å and 4 Mo at 3.05 (×2) and 3.49 (×2) Å. From it, that site's other neighbours are 3 S at 3.54 (×2) and 3.84 Å. One Si lies 1.08 Å along the normal and 0.11 Å sideways from a site of Mo, with 3 S at 2.13 Å and 1 Mo at 2.35 Å."}, {"method": "r²SCAN+rVV10, roughly, in the small cell", "above_the_lowest_eV": 0.93, "net_spin_μB": 0, "structure": "One Si lies 1.22 Å from the sheet's middle plane, in a hollow, with 3 S at 2.05, 2.20 and 2.32 Å and 3 Mo at 2.28, 2.39 and 2.70 Å. Of the host's atoms, these have drawn apart: Mo–S from 2.40 to 3.71 Å."}, {"method": "r²SCAN+rVV10, roughly, in the small cell", "above_the_lowest_eV": 0.95, "net_spin_μB": 0, "structure": "One Si lies in the sheet's middle plane, in a hollow, with 3 Mo at 2.22 Å and 6 S at 2.40 Å."}], "the_same_neutral_atoms_as_another_defect": {"lower_by_eV": {"HSE06": 1.65, "r²SCAN+rVV10": 1.65}, "method": "HSE06", "net_spin_μB": 0, "structure": "One S lies 2.22 Å outwards from a site of S, with 1 Si at 1.95 Å. From it, that site's other neighbours are 3 Mo at 4.20 Å. One Si lies 0.27 Å outwards and 0.13 Å sideways from a site of S, with 1 S at 1.95 Å and 3 Mo at 2.50 and 2.65 (×2) Å."}, "run_times": ["r²SCAN+rVV10 single point in our DFT code (48 atoms): 16 s on 4 vCPUs (AMD EPYC).", "r²SCAN+rVV10 rough relaxations of the search, up to eight in turn, in our DFT code, 23 runs (49 atoms): 52 to 1,622 s each on 4 vCPUs (AMD EPYC, Intel Xeon).", "relaxations with a learned potential, and not DFT (49 atoms): 12 s on one shared H100.", "relaxations with the learned potential PET-MAD, and not DFT (49 atoms): 107 s on 16 vCPUs (AMD EPYC).", "r²SCAN+rVV10 single point in our DFT code, 7 runs (108 to 109 atoms): 25 to 138 s each on 16 vCPUs (AMD EPYC, Intel Xeon).", "r²SCAN+rVV10 relaxation in our DFT code, 9 runs (109 atoms): 61 to 248 s each on 16 vCPUs (AMD EPYC, Intel Xeon).", "HSE06 single point in our DFT code (108 atoms): 13 s on one H200.", "HSE06 relaxation in our DFT code, 8 runs (109 atoms): 11 to 17 s each on one H200.", "HSE06 relaxation in our DFT code (109 atoms): 358 s on 16 vCPUs (Intel Xeon).", "r²SCAN+rVV10 search for a lower electronic state in our DFT code, 7 runs (109 atoms): 135 to 688 s each on 16 vCPUs (AMD EPYC, Intel Xeon, Intel Xeon 6975P-C).", "HSE06 search for a lower electronic state in our DFT code, 5 runs (109 atoms): 26 to 71 s each on one H200.", "screened hybrid single point in our DFT code (108 atoms): 22 s on one H200.", "screened hybrid single point with a search for a lower electronic state in our DFT code, 4 runs (109 atoms): 60 to 92 s each on one H200.", "rev-vdW-DF2 single point in our DFT code (108 atoms): 21 s on 16 vCPUs (AMD EPYC).", "rev-vdW-DF2 relaxation with a search for a lower electronic state in our DFT code, 5 runs (109 atoms): 56 to 175 s each on 16 vCPUs (AMD EPYC, Intel Xeon).", "r²SCAN+rVV10 spin–orbit single point in our DFT code (108 atoms): 10 s on one H200.", "r²SCAN+rVV10 spin–orbit single point with a search for a lower electronic state in our DFT code, 2 runs (109 atoms): 491 to 835 s each on 32 vCPUs (AMD EPYC, Intel Xeon).", "r²SCAN+rVV10 spin–orbit single point with a search for a lower electronic state in our DFT code, 3 runs (109 atoms): 26 to 32 s each on one H200.", "HSE06 search for a lower electronic state in our DFT code (109 atoms): 1,448 s on 32 vCPUs (Intel Xeon).", "screened hybrid single point with a search for a lower electronic state in our DFT code (109 atoms): 1,073 s on 32 vCPUs (Intel Xeon)."]}